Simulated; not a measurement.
{"formula": "BeH2", "space_group": "Ibam", "property": "relaxed structure and ground state", "method": {"name": "PBE", "program": "dft", "in_general": "The crystal is relaxed with density functional theory in a plane-wave PAW code, using PBE, a GGA functional, with spin. DFT starts from a learned potential's guess (PET-MAD or PET-OMat) where that lies near the starting structure, and from the starting structure too where the guess goes far. A few collinear magnetic orders are tried wherever a moment survives, and the relaxation keeps the starting symmetry unless such an order lowers it. All this is at 0 K, for perfectly ordered crystals, without zero-point energy, spin–orbit coupling, a Hubbard U or long-range dispersion forces."}, "structure": {"cell": {"a": 4.147, "b": 8.968, "c": 7.649}, "sites": [["Be", "4a", 0, 0, 0.25], ["Be", "8j", 0.1189, 0.1678, 0], ["H", "8j", 0.2243, 0.8107, 0], ["H", "16k", 0.2244, 0.0883, 0.1521]], "relaxed_in": "PBE", "starting_structure": "a measured one from the Crystallography Open Database", "before_relaxation": {"space_group": "Ibam", "cell": {"a": 4.16, "b": 9.082, "c": 7.707}, "sites": [["Be", "4a", 0, 0, 0.25], ["Be", "8j", 0.1253, 0.1699, 0], ["H", "8j", 0.2177, 0.8055, 0], ["H", "16k", 0.1949, 0.0895, 0.1515]]}}, "values": {"volume_Å3_per_atom": 7.9, "density_g_per_cm3": 0.77, "formation_energy_eV_per_atom": -0.053, "band_gap_eV": 5.44, "least_direct_gap_eV": 5.44, "magnetic_order": "none"}, "measured": ["Measured at an unlisted temperature: a = 4.160 Å, b = 9.082 Å and c = 7.707 Å (Smith et al., Solid State Communications 67, 491, 1988; COD 1540992). The relaxed volume is 2.3% smaller. In the measured cell, the relaxed fractional coordinates put every atom but H within 0.04 Å of its measured place, and every H within 0.13 Å. A measured place of H is often rough, above all where it was found with X-rays, which hardly see H and put it too near the atom that it is bonded to."], "notes_on_the_results": {"notes": ["Relaxed BeH₂: space group Ibam, 18 atoms in the primitive cell, 7.90 Å³ per atom, 0.77 g/cm³", "Neighbours: Be1 has 4 H at 1.43 Å [BeH₄ tetrahedron, angles 99 to 117°]. Be2 has 4 H (2 at 1.43 and 2 at 1.44 Å) [BeH₄ tetrahedron]. H1 has 2 Be at 1.44 Å (125° apart). H2 has 2 Be at 1.43 Å (120° apart). The shortest Be–Be distance is 2.48 Å.", "Formation energy: −0.053 eV per atom, from hcp Be (space group P6_3/mmc) and H₂ molecules.", "Magnetism: no moments survive from a start with parallel spins.", "Band gap (PBE): 5.44 eV, direct, at the zone-boundary point k = (0, 1, 0). Here k is in the reciprocal axes of the conventional cell."]}, "run_times": {"this_calculation": ["PBE single point, 2 runs (18 atoms): 10 s (81 k-points, spin-polarised) and 10 s (288 k-points) on 4 vCPUs (Intel Xeon).", "PBE relaxation (18 atoms, 81 k-points, 6 steps): 6 s on 4 vCPUs (Intel Xeon).", "PBE single point with band energies, 2 runs (18 atoms, 81 k-points): 5 s (bands at 15 k-points) and 6 s (bands at 76 k-points) on 4 vCPUs (Intel Xeon).", "Together these used 2.5 vCPU-minutes."]}}